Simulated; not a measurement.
{"formula": "Zr3Co2Si4", "space_group": "C2/m", "property": "magnetic moments under pressure", "method": {"name": "r²SCAN, from cells of slightly less and more volume with the shape and atoms relaxed, at 0 K", "program": "dft", "known_error": "In our tests of r²SCAN on three strongly magnetic metals, the net moment's fall with pressure was within 12% of the measured one in two of them, but three times too small in YFe₂, and in 29 crystals whose d ln m/d ln V was 1 or more, another meta-GGA found no magnetic order in half, and typically differed by a factor of two in the rest."}, "notes": ["The remaining notes are on the crystal's structure and ground state.", "r²SCAN puts the magnetic metals Cr, Fe and Co too low in energy beside many of their compounds, so one that has been made can seem unstable, most of all where that element is among its competing phases.", "r²SCAN can give a metal moments that are too large, or that the real one lacks, and can choose the wrong order."], "structure": {"cell": {"a": 9.833, "b": 3.914, "c": 7.548, "beta": 108.15}, "sites": [["Zr", "2a", 0, 0, 0], ["Zr", "4i", 0.3745, 0, 0.3055], ["Co", "4i", 0.3145, 0, 0.6405], ["Si", "4i", 0.0906, 0, 0.4075], ["Si", "4i", 0.2839, 0, 0.9254]], "relaxed_in": "r²SCAN", "starting_structure": "a calculated one from the Alexandria database"}, "values": {"log_moment_slope_with_log_volume": 1.95, "hydrostatic_bulk_modulus_GPa": 163}, "ground_state": {"method": "r²SCAN", "program": "dft", "energy_above_hull_meV_per_atom": 40, "magnetic_order": "antiferromagnetic"}, "notes_on_the_results": {"notes": ["With 2% less and more volume (steps of 0.02 in ln V), and the shape and atoms relaxed, in the same magnetic order, the pressure changes by +3.40 and −3.12 GPa, which is a bulk modulus of 163 GPa. Each 1% of volume changes a by 0.37%, b by 0.29% and c by 0.33%, and the angles too.", "The integral of the spin density's size, which is 0.27 μB per atom, changes by −3.90% when squeezed and by +3.92% when stretched, so d ln m/d ln V is 1.95."]}, "run_times": {"this_property": ["r²SCAN relaxation in a fixed cell, 7 runs (18 atoms, 330 k-points, spin-polarised): from 74 s (2 steps) to 4.1 min (4 steps) on 16 vCPUs (Intel Xeon), summing to 16 min."]}}